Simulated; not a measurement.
{"formula": "GdAl0.75Sc0.25O3", "space_group": "Pnma", "property": "random alloy", "of": {"alloy": "GdAl1-xScxO3", "x": 0.25}, "method": {"name": "r²SCAN on a special quasirandom cell of 80 atoms, at 0 K and without the entropy of mixing; the gap is HSE06's without spin–orbit coupling, from that cell's highest filled level to its lowest empty one", "program": "The DFT code, and icet 4.0 for the arrangement"}, "notes": ["The gap is that of one small arrangement, whose outermost levels may lie on a few atoms, so it can differ in a larger cell.", "In our tests two codes' mixing energies differed by up to 1.3 meV per atom, which here would be 0.03 eV in the interaction parameter.", "r²SCAN can choose the wrong magnetic order for an end member, or give one to a crystal that really has none.", "The cell holds only 4 Sc atoms, so it is a rough stand-in for a random alloy.", "The distances are means over each shared site's 6 nearest atoms.", "Our list of phases has no other structure of this formula, so none was compared."], "values": {"band_gap_eV": 6.6, "mixing_energy_meV_per_atom": 22.7, "interaction_parameter_eV_per_shared_site": 0.604, "formation_energy_eV_per_atom": -3.612, "net_spin_moment_μB_per_atom": 0.0, "mean_sizes_of_spin_moments_in_atomic_spheres_μB": {"Gd": 6.86}, "density_g_per_cm3": 7.19, "volume_Å3_per_atom": 10.94, "volume_above_vegards_law_percent": 0.6, "mean_nearest_neighbour_distances_Å": {"Al–O": 1.93, "Sc–O": 2.05}}, "structure": {"cell": {"a": 5.449, "b": 7.566, "c": 5.307}, "sites": [["Gd", "4c", 0.0505, 0.25, 0.488], [{"Al": 0.75, "Sc": 0.25}, "4a", 0, 0, 0], ["O", "4c", 0.4753, 0.25, 0.5878], ["O", "8d", 0.2067, 0.5463, 0.7068]], "relaxed_in": "r²SCAN", "starting_structure": "one between the relaxed GdAlO3 and GdScO3, both begun in the structure of GdAlO3, which is a measured one from the Crystallography Open Database"}, "ground_state": {"method": "r²SCAN", "program": "dft", "energy_above_hull_meV_per_atom": 26}, "notes_on_the_results": {"notes": ["Among measured and predicted phases the hull is of Gd3Sc2Al3O12 (Ia-3d), GdAlO3 (Pnma) and Gd2O3 (Ia-3), and lies 3 meV per atom below the end members in this structure, from which the mixing energy is taken.", "The cell's spins were started in the antiferromagnetic order that was found for GdAlO3. No other start was tried, so a lower state may exist, and a real alloy's spins may be disordered. The mixing energy is taken from each end member's own lowest state, which for GdScO3 is antiferromagnetic.", "The structure is the supercell's average, in GdAlO3's symmetry, and the atoms lie up to 0.22 Å from its sites. A learned potential took the relaxation's first steps, and DFT finished it.", "The formation energy is relative to ferromagnetic hcp Gd, fcc Al, hcp Sc (ferromagnetic in r²SCAN, unlike the real metal; the moments lower it by about 40 meV per atom) and O₂ molecules."], "on_the_method": {"known_error": "In our tests on 19 crystals other than halides to which it gave over 6 eV, HSE06 missed the measured gap, mostly an edge of absorption, by 0.65 eV on average, and was usually too narrow."}}, "run_times": {"this_property": ["r²SCAN single point, 23 runs (20 atoms, spin-polarised): from 13 s (54 k-points, light settings) to 69 s (200 k-points) on 4 vCPUs, summing to 9.2 min.", "r²SCAN single point, 22 runs (spin-polarised): from 7 s (40 atoms, 3×3×3 k-mesh, light settings) to 4.7 min (80 atoms, 48 k-points) on 16 vCPUs (AMD EPYC), summing to 10 min.", "r²SCAN relaxation, 4 runs (spin-polarised): from 8 s (20 atoms, 54 k-points, 6 steps) to 3.9 min (80 atoms, 3×3×3 k-mesh, 5 steps) on 16 vCPUs (AMD EPYC), summing to 4.5 min.", "r²SCAN single point with band energies, 5 runs (spin-polarised): from 27 s (20 atoms, 150 k-points, bands at 4 k-points) to 6.3 min (80 atoms, 48 k-points, bands at 36 k-points) on 16 vCPUs (AMD EPYC), summing to 13 min.", "r²SCAN single point with band energies, 2 runs (20 atoms, 200 k-points, spin-polarised): 1.7 min (bands at 22 k-points) and 2.5 min (bands at 18 k-points) on 4 vCPUs (Intel Xeon Platinum 8488C).", "The learned potential PET-OMat, first guess at the structure, which DFT may not use (20 atoms): 7 s on 4 vCPUs (Intel Xeon).", "The learned potential PET-OMat, relaxations of the shaken end members, with the choice of their supercell (80 atoms): 28 s on 4 vCPUs (Intel Xeon).", "icet and the learned potential PET-OMat, search for a special quasirandom structure, and its relaxation to start DFT from (80 atoms): 32 s on 4 vCPUs (Intel Xeon).", "HSE06 single point (80 atoms, 8 k-points, spin-polarised): 2.6 min on 32 vCPUs (AMD EPYC).", "Together these used 10 vCPU-hours.", "Its runs, timed or not, include those on its pure end members."]}}